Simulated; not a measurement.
{"formula": "NiAsSe", "space_group": "Pca2_1", "property": "orbital make-up of the electronic states", "method": {"name": "r²SCAN, with Löwdin's projections of the states", "program": "our DFT code", "known_error": "In our tests on 61 crystals, our DFT code and VASP agreed within 0.05 eV on a centre and 1 point on a share nine times in ten, but another choice of orbitals often changes a share by 10 to 60% of itself, and typically moves a centre by 0.1 eV, or by 0.3 for an early metal's d and 0.7 for a metal's p."}, "notes": ["Our DFT code projects the states on free atoms' orbitals, made orthogonal by Löwdin's method, and our own script averages over energy, so counts and shares are approximate.", "A shell's centre is the mean energy of the middle 80% of its filled states, over all its element's atoms, and its marks are the means around their 10% and 90% points. Its count includes its share of the bonds, so a formally empty shell has one too.", "Energies are from the Fermi level, and states are counted down to −12 eV, or −17 for As 4s, As 4p and Se 4p. A shell may have gaps between its marks, so its centre is a mean and needn't be a level. Weight in a distant band can pull a mark far out, and the centre too.", "Densities of states are of both spins, and are converged to about 5%, except beside narrow peaks and in dips. Those at the Fermi level are averaged over about 0.1 eV, so beside a steep edge they take in its tail.", "The rest of the states lies in shells that aren't named, such as most elements' outer s, or in no orbital, as between the atoms. Most metals' empty p shells aren't projected on, so their neighbours' counts and shares take in part of that weight.", "These states are calculated without spin–orbit coupling, which would split Se 4p."], "values": {"filled_shells": {"Ni 3d": {"electrons_per_atom": 8.7, "centre_eV": -2.59, "lower_mark_eV": -4.2, "upper_mark_eV": -1.4}, "As 4s": {"electrons_per_atom": 1.8, "centre_eV": -11.21, "lower_mark_eV": -14.1, "upper_mark_eV": -5.6}, "As 4p": {"electrons_per_atom": 3.3, "centre_eV": -4.08, "lower_mark_eV": -8.1, "upper_mark_eV": -1.5}, "Se 4p": {"electrons_per_atom": 4.4, "centre_eV": -4.35, "lower_mark_eV": -7.4, "upper_mark_eV": -1.6}}, "states_at_the_fermi_level_per_eV_per_atom": 0.54, "mean_states_per_eV_per_atom_in_ranges_from_the_fermi_level": {"−1.5 to 0 eV": 0.3, "−0.3 to 0 eV": 0.57, "0 to 0.3 eV": 0.53, "0 to 1.5 eV": 0.51}, "shares_at_the_fermi_level_percent": {"Ni 3d": 48, "Se 4p": 22, "As 4p": 20, "As 4s": 5, "the rest": 5}, "states_at_the_fermi_level_per_eV_per_atom_of_its_element": {"Ni 3d": 0.77, "As 4s": 0.087, "As 4p": 0.32, "Se 4p": 0.36}}, "structure": {"cell": {"a": 5.838, "b": 5.858, "c": 5.828}, "sites": [["Ni", "4a", 0.0033, 0.2452, 0], ["As", "4a", 0.1226, 0.1238, 0.3758], ["Se", "4a", 0.1194, 0.6318, 0.118]], "relaxed_in": "r²SCAN", "starting_structure": "a calculated one from the Alexandria database"}, "ground_state": {"method": "r²SCAN", "program": "our DFT code", "energy_above_hull_meV_per_atom": 0, "magnetic_order": "none"}, "notes_on_the_results": {"notes": ["Within 1.5 eV of the Fermi level the density of states, per eV and atom and averaged over about 0.1 eV, is highest (0.64) at +1.00 eV. Unaveraged, it is under 0.002, as in a gap or a very light band, from about −1.18 to −0.83 eV."]}, "run_times": {"this_property": ["Our DFT code, r²SCAN single point with density of states (12 atoms, 6×6×6 k-mesh, 11×11×11 k-mesh for the density of states): 1.8 min on 16 vCPUs (Intel Xeon)."]}}